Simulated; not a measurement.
{"material": "amorphous Si₂₇Te₇₃", "family": "selector and phase-change alloys", "design": {"base": "Te", "second": "Si", "second_percent": 27, "third": null, "third_percent": 0, "fourth": null, "fourth_percent": 0}, "nominal_atomic_percent": {"Si": 27.0, "Te": 73.0}, "method": "One cell of this glass, which learned potentials quenched from the melt and DFT then relaxed. One cell's values scatter about the glass's. The melts were cooled under a load, which was chosen to bring six trial glasses near their measured densities. So fast a quench leaves more disorder than a real glass has, and the composition may really crystallise or unmix. VASP then calculated the cells in r²SCAN+rVV10 at one k-point, without spin. A cell counts as relaxed if no force is over 0.15 eV/Å. A learned potential proposes how the ions follow a strain or a field, and directions in which it slides are pinned. That can leave one cell's modulus a fifth too high. The moduli are Voigt's averages, an upper bound. Neighbours are counted within 0.4 Å of the sum of their covalent radii but not across four-membered rings, and their means are over the atoms. The mean bond length averages each kind of bond's median. The formation energy is from the elements' crystals and molecules, whose runs had their own cutoff and k-meshes, with no correction. The electrons' responses are plain r²SCAN's. The spectrum is of independent electrons on a finer mesh, with the empty bands raised by HSE06's shift. Tauc's line is fitted where α is 100,000 to 400,000 per cm. The index is at 1550 nm, from that spectrum alone. The index leaves out the defects' absorption, below the Tauc gap or under 0.25 eV in r²SCAN. A nearly gapless cell's index can be a fifth from the others'.", "check_against_measurements": {"summary": "Against measurements on chalcogenide films and glasses, this method's mean error, and its root-mean-square error in a change, were: density 3% low and 4% (32 cases, and 1 with no value); Young's modulus 14% low and 20% (32 cases); index 7% high and 11% (18 cases); dielectric constant κ 4% high and 24% (8 cases, and 2 with no value); Tauc gap 22% low and 29% (27 cases). Over amorphous materials of all sorts, they were 1% high and 2% for 50 bond lengths, and 1% high and 13% for 53 coordination numbers. Between like materials the Tauc gap did no better than predicting no change. There were too few cases to judge dielectric constant κ. No formation energy or thermal conductivity was compared.", "properties": {"density": {"bar": "met", "least_change_taken_as_resolved": "10%"}, "Young's modulus": {"bar": "missed, with an error in a change of 20%, against a bar of 13% and 44% for predicting no change", "least_change_taken_as_resolved": "22%"}, "refractive index": {"bar": "missed, with an error in a change of 11%, against a bar of 3.5% and 22% for predicting no change", "least_change_taken_as_resolved": "13%"}, "mean bond length": {"bar": "missed, with an error in a change of 2.7% among films, against a bar of 2% and 22% for predicting no change", "least_change_taken_as_resolved": "4%"}, "mean coordination number": {"bar": "missed, with an error in a change of 13% (15% among films), against a bar of 10% and 69% for predicting no change", "least_change_taken_as_resolved": "17%"}}, "failed": {"Tauc gap, between like materials": "an error in a change of 29%, against a bar of 9% and 24% for predicting no change"}}, "atoms_in_the_cell": {"Si": 27, "Te": 73}, "density_g_per_cm3": 4.518, "youngs_modulus_gpa": 14.643, "mean_coordination": 2.54, "mean_bond_length_angstrom": 2.567, "formation_energy_ev_per_atom": 0.027, "refractive_index": 2.958, "tauc_gap_ev": 1.153, "bulk_modulus_gpa": 11.33, "shear_modulus_gpa": 5.699, "electronic_dielectric_constant": 8.219, "hse06_gap_between_levels_at_gamma_ev": 1.316, "failures": [], "structure_from_the_learned_potential": {"cubic_cell_side_angstrom": 15.371, "positions_angstrom": {"Si": [[7.683, 3.867, 4.894], [10.902, 15.061, 3.62], [5.106, 4.157, 7.645], [12.356, 12.395, 11.004], [0.165, 5.655, 2.129], [1.74, 2.843, 8.69], [10.128, 2.333, 12.894], [12.593, 1.244, 0.763], [12.255, 13.449, 2.51], [3.815, 1.473, 0.905], [8.24, 11.87, 7.383], [8.245, 12.611, 10.531], [3.582, 11.216, 11.905], [14.586, 7.025, 7.168], [13.642, 8.064, 1.108], [11.541, 3.617, 10.297], [4.686, 9.668, 14.51], [11.325, 7.737, 0.713], [3.003, 8.03, 1.863], [1.217, 14.773, 7.109], [2.379, 0.134, 4.267], [3.022, 3.659, 10.483], [15.089, 4.069, 8.452], [12.063, 12.654, 6.052], [9.458, 6.224, 2.769], [2.947, 2.637, 13.508], [13.396, 12.37, 7.97]], "Te": [[13.456, 11.916, 4.092], [13.886, 3.162, 15.182], [0.11, 0.713, 5.243], [10.123, 12.462, 12.231], [7.943, 2.808, 14.028], [9.917, 1.665, 10.49], [5.643, 15.184, 0.344], [1.483, 4.362, 12.35], [0.769, 8.764, 12.494], [4.362, 1.791, 11.561], [6.534, 9.821, 0.869], [3.191, 11.689, 14.355], [10.877, 12.068, 0.928], [7.266, 3.349, 2.454], [11.378, 5.69, 8.848], [14.617, 10.402, 0.891], [10.096, 11.084, 5.858], [3.613, 14.63, 6.288], [0.728, 8.782, 6.248], [2.119, 13.772, 2.458], [1.617, 10.057, 2.385], [5.367, 9.399, 12.094], [2.501, 5.899, 3.094], [8.213, 6.617, 11.499], [9.92, 5.082, 5.0], [11.242, 2.024, 2.704], [11.464, 7.949, 11.963], [4.38, 13.249, 10.644], [4.696, 8.864, 7.992], [4.25, 11.38, 6.971], [6.545, 11.742, 5.516], [3.577, 7.442, 14.888], [0.061, 3.148, 2.133], [10.923, 5.257, 0.947], [13.527, 2.367, 9.424], [6.599, 13.545, 12.216], [6.803, 2.529, 8.533], [4.484, 5.57, 9.675], [4.813, 13.352, 2.293], [8.692, 6.299, 8.838], [4.411, 3.689, 15.269], [8.721, 13.88, 0.813], [11.194, 0.265, 14.16], [13.604, 0.253, 12.692], [12.604, 8.417, 6.749], [3.668, 2.076, 3.343], [14.115, 14.703, 1.334], [13.584, 9.476, 13.199], [6.069, 5.601, 5.828], [10.123, 8.664, 2.734], [7.356, 1.605, 5.97], [1.253, 0.449, 9.396], [1.512, 10.614, 10.572], [6.685, 4.206, 11.897], [7.75, 10.4, 9.39], [10.135, 8.902, 14.186], [1.88, 0.749, 14.806], [15.137, 6.321, 9.577], [15.151, 6.537, 15.139], [7.045, 6.061, 2.04], [8.458, 14.415, 3.502], [8.497, 14.103, 8.511], [11.495, 15.127, 6.054], [11.715, 4.27, 12.763], [14.603, 4.725, 6.063], [13.87, 7.038, 3.409], [13.889, 12.874, 12.976], [3.201, 7.59, 5.981], [12.776, 10.404, 9.426], [12.676, 14.293, 9.399], [4.908, 9.174, 3.114], [0.503, 12.364, 7.32], [2.996, 3.301, 6.582]]}}, "structure_relaxed_by_dft": {"cubic_cell_side_angstrom": 15.47, "positions_angstrom": {"Si": [[7.714, 4.026, 4.902], [10.887, 15.12, 3.582], [5.141, 4.187, 7.687], [12.418, 12.503, 11.033], [0.201, 5.609, 2.141], [1.76, 2.857, 8.653], [10.262, 2.431, 12.925], [12.626, 1.262, 0.719], [12.26, 13.528, 2.473], [3.797, 1.363, 0.886], [8.264, 11.972, 7.446], [8.327, 12.743, 10.609], [3.716, 11.304, 12.207], [14.721, 7.121, 7.157], [13.823, 8.039, 1.052], [11.699, 3.799, 10.296], [4.775, 9.756, 14.889], [11.513, 7.775, 0.618], [3.063, 7.973, 2.019], [1.076, 14.852, 7.126], [2.22, 0.098, 4.215], [3.023, 3.651, 10.468], [15.224, 4.092, 8.429], [12.035, 12.677, 6.054], [9.555, 6.335, 2.694], [2.953, 2.565, 13.533], [13.358, 12.456, 7.983]], "Te": [[13.408, 11.944, 4.055], [13.965, 3.171, 15.283], [15.466, 0.748, 5.274], [10.202, 12.58, 12.298], [8.081, 2.766, 14.112], [9.971, 1.93, 10.488], [5.524, 15.026, 0.419], [1.477, 4.273, 12.363], [0.889, 8.678, 12.496], [4.334, 1.77, 11.548], [6.479, 9.998, 1.26], [3.061, 11.6, 14.62], [10.884, 12.195, 0.843], [7.139, 3.612, 2.481], [11.465, 5.917, 8.927], [14.779, 10.388, 0.911], [10.068, 11.1, 5.895], [3.442, 14.655, 6.222], [0.801, 8.841, 6.229], [1.924, 13.818, 2.417], [1.71, 10.042, 2.447], [5.63, 9.648, 12.508], [2.522, 5.795, 3.134], [8.273, 6.606, 11.821], [9.969, 5.228, 4.949], [11.192, 1.982, 2.639], [11.722, 8.084, 12.004], [4.369, 13.433, 11.022], [4.798, 8.911, 7.997], [4.233, 11.442, 7.125], [6.494, 11.93, 5.64], [3.816, 7.441, 15.175], [15.451, 3.104, 2.167], [10.949, 5.316, 0.846], [13.631, 2.447, 9.448], [6.76, 13.765, 12.311], [6.816, 2.489, 8.48], [4.521, 5.567, 9.735], [4.634, 13.397, 2.486], [8.735, 6.301, 9.141], [4.474, 3.543, 15.299], [8.77, 14.026, 0.675], [11.318, 0.309, 14.136], [13.746, 0.17, 12.725], [12.752, 8.526, 6.73], [3.643, 1.971, 3.321], [14.119, 14.797, 1.316], [13.881, 9.516, 13.312], [6.228, 5.748, 6.03], [10.374, 8.73, 2.676], [7.345, 1.705, 5.879], [1.289, 0.457, 9.393], [1.799, 10.571, 10.713], [6.802, 4.231, 12.071], [7.767, 10.541, 9.487], [10.398, 9.055, 14.23], [1.836, 0.728, 14.871], [15.34, 6.352, 9.536], [15.401, 6.52, 15.253], [7.135, 6.334, 1.971], [8.459, 14.449, 3.373], [8.677, 14.184, 8.576], [11.439, 15.149, 6.036], [11.864, 4.362, 12.797], [14.663, 4.799, 6.073], [14.003, 7.051, 3.362], [14.021, 12.904, 12.998], [3.266, 7.602, 6.024], [12.709, 10.504, 9.454], [12.761, 14.418, 9.442], [4.786, 9.131, 3.51], [0.365, 12.451, 7.375], [3.043, 3.359, 6.566]]}}, "run_times": ["melt and quench on a learned NEP in LAMMPS, and an anneal on PET-MAD-S 1.6, 6 runs (100 atoms): 823 to 948 s each on 4 vCPUs (AMD EPYC).", "r²SCAN+rVV10 relaxation in VASP, 6 runs (100 atoms): 838 to 2,478 s each on 16 vCPUs (AMD EPYC, Intel Xeon).", "r²SCAN response to a field in VASP, with no result, 2 runs: 118 to 136 s each on 16 vCPUs (AMD EPYC).", "r²SCAN+rVV10 elastic constants in VASP, 6 runs (100 atoms): 855 to 1,557 s each on 16 vCPUs (AMD EPYC, Intel Xeon).", "HSE06 levels in VASP, 4 runs (100 atoms): 209 to 2,156 s each on 16 vCPUs (AMD EPYC).", "r²SCAN optical spectrum in VASP, 4 runs (100 atoms): 556 to 1,033 s each on 16 vCPUs (AMD EPYC, Intel Xeon).", "r²SCAN response to a field in VASP, 2 runs (100 atoms): 2,462 to 8,474 s each on 16 vCPUs (AMD EPYC).", "r²SCAN+rVV10 force constants in VASP (100 atoms): 828 s on 16 vCPUs (AMD EPYC)."]}